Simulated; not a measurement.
{"formula": "FePO4", "space_group": "P2_1/c", "property": "relaxed structure and formation energy", "method": {"name": "r²SCAN+U (U = 2.5 eV on Fe)", "program": "dft", "known_error": "On oxides and halides with a U in our tests, it missed measured formation enthalpies by 0.03 eV per atom and volumes by 1% on average. Its competing phases and elements may have used any of our builds. Put on one zero, their energies agreed within 0.13 meV per atom in nine of ten, but about one magnetic run in fifty ended in another state."}, "notes": ["A learned potential took the relaxation's first steps, and DFT finished it. No distortion of lower symmetry was looked for, except any that an order of spins or orbitals brings, so the crystal may be unstable against one.", "The hull is built from a list of measured and predicted phases of these elements, in the same method. Most of those were relaxed by a learned potential and then loosely by DFT, which in a few left the potential's cell as it was.", "The energies of the metals with a U, and of O₂, F₂ and Cl₂, each have a shift that is fitted to measured formation enthalpies.", "A label such as O1 counts that element's sites, in the structure's order.", "The formation energy is relative to Fe's fitted energy, black P (measured enthalpies usually start from red P or else from white P, which lies higher) and O₂'s fitted energy.", "A real form can lie above another if it is made at high pressure or temperature. DFT can also misrank two forms, as r²SCAN puts rutile above anatase, and hcp Co above bcc.", "Its gap is called direct or indirect in the zone of the magnetic cell, which is twice as large as the crystal's primitive cell and folds its bands.", "In our tests on oxides, the gap in r²SCAN with a U missed measured ones by 0.5 eV on average, and was about as often too wide as too narrow.", "r²SCAN+U can choose the wrong magnetic order, or give one to a crystal that really has none."], "values": {"formation_energy_eV_per_atom": -2.186, "energy_above_hull_meV_per_atom": 11, "band_gap_eV": 3.02, "gap_is_direct": false, "least_direct_gap_eV": 3.04, "density_g_per_cm3": 3.01, "volume_Å3_per_atom": 13.87, "magnetic_order": "antiferromagnetic", "kind_of_order_is_decided_in_this_method": true, "net_moment_μB_per_formula_unit": 0.0, "dimensions_of_bonding": 3, "is_polar": false, "nearest_neighbours_Å": {"P–O": 1.52, "Fe–O": 1.87}, "neighbours": {"Fe": "5 O at 1.87 to 2.16 Å [distorted FeO₅ trigonal bipyramid]", "P": "4 O (3 at 1.52 and 1 at 1.57 Å)", "O1": "1 P at 1.52 Å and 1 Fe at 1.87 Å (P–O–Fe 163°)", "O2": "1 P at 1.57 Å and 2 Fe at 1.98 and 2.16 Å", "O3": "1 P at 1.52 Å and 1 Fe at 1.91 Å (P–O–Fe 143°)", "O4": "1 P at 1.52 Å and 1 Fe at 1.88 Å (P–O–Fe 150°)"}, "shortest_distances_of_other_pairs_Å": {"Fe–Fe": 3.31}, "lowest_mixture_of_other_formulas": [{"formula": "Fe4(P2O7)3", "space_group": "P2_1/c", "share_of_atoms": 0.646, "formation_energy_eV_per_atom": -2.243, "structure_is_from": "the Materials Project"}, {"formula": "Fe4O3(PO4)2", "space_group": "P-1", "share_of_atoms": 0.354, "formation_energy_eV_per_atom": -2.043, "structure_is_by_analogy": true}], "energy_above_that_mixture_meV_per_atom": -14}, "measured": ["Measured at 295 K: a = 5.480 Å, b = 7.480 Å, c = 9.280 Å and β = 120.28° (Song et al., Inorganic Chemistry, 2002; COD 6000577). The relaxed volume is 1.3% larger. In the measured cell, the relaxed fractional coordinates put every atom within 0.10 Å of its measured place.", "Measured: density 3.049 g/cm³ (γ, crystal structure).", "Measured on FePO4 (phase not stated): formation enthalpy -299.6 kcal/mol (298 K).", "Measured on FePO4 (phase not stated): formation enthalpy -1297 kJ/mol.", "Measured: volume 13.69 Å³/atom (295 K, diffraction)."], "structure": {"cell": {"a": 5.546, "b": 7.476, "c": 9.274, "beta": 120.07}, "sites": [["Fe", "4e", 0.1715, 0.1919, 0.0603], ["P", "4e", 0.1852, 0.5435, 0.2715], ["O", "4e", 0.0138, 0.1395, 0.3891], ["O", "4e", 0.0462, 0.5253, 0.3829], ["O", "4e", 0.2455, 0.145, 0.737], ["O", "4e", 0.4527, 0.6505, 0.3716]], "relaxed_in": "r²SCAN+U (U = 2.5 eV on Fe)", "before_relaxation": {"source": "a measured one from the Crystallography Open Database", "space_group": "P2_1/c", "cell": {"a": 5.48, "b": 7.48, "c": 9.28, "beta": 120.28}, "sites": [["Fe", "4e", 0.1721, 0.1941, 0.0602], ["P", "4e", 0.1763, 0.5421, 0.2659], ["O", "4e", 0.0249, 0.1423, 0.3843], ["O", "4e", 0.0559, 0.5368, 0.3839], ["O", "4e", 0.2464, 0.1402, 0.7275], ["O", "4e", 0.4577, 0.6569, 0.3679]]}}, "notes_on_the_results": {"notes": ["Through its 5 O, Fe shares an edge with 1 Fe, and corners with 5 P. Through its 4 O, P shares corners with 5 Fe.", "The crystal lies 11 meV per atom above another structure of this formula, one from the Materials Project in space group P-1. That structure has a formation energy of −2.197 eV per atom and 13.0 Å³ per atom, and is listed with 12 atoms in its primitive cell. On its own mesh of k-points, that structure's gap is 2.9 eV in r²SCAN+U (a full calculation may find another magnetic order, and a gap that differs by about 1 eV).", "The relaxed crystal is itself among the listed phases, one from the Materials Project, and the Materials Project or the COD lists a sample in its space group.", "Occupations of the d shells' natural orbitals, out of 1 for each spin, with U = 2.5 eV on Fe: Fe, majority 0.99 × 5 and minority 0.22, 0.18, 0.15, 0.11, 0.10."]}, "run_times": {"relaxation_and_ground_state": ["The learned potential PET-OMat, first guess at the structure, which DFT may not use (24 atoms): 10 s on 4 vCPUs (AMD EPYC).", "r²SCAN+U single point, 14 runs (spin-polarised): from 7 s (24 atoms, 36 k-points) to 27 s (48 atoms, 64 k-points) on 16 vCPUs, summing to 2.6 min.", "r²SCAN+U single point, 6 runs (24 atoms, 24 k-points, light settings): from 13 s to 25 s (spin-polarised) on 4 vCPUs, summing to 1.8 min.", "r²SCAN+U relaxation, 2 runs (spin-polarised): 19 s (24 atoms, 36 k-points, 7 steps) and 21 s (48 atoms, 18 k-points, 5 steps) on 16 vCPUs (AMD EPYC).", "r²SCAN+U single point with band energies, 3 runs (48 atoms, 64 k-points, spin-polarised): from 49 s (bands at 15 k-points) to 69 s (bands at 70 k-points) on 16 vCPUs (AMD EPYC), summing to 3.0 min.", "Together these used 1.8 vCPU-hours."]}}